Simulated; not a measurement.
{"formula": "Ba2Cu3O2Se2", "space_group": "I4/mmm", "property": "band gap", "method": {"name": "HSE06, without phonons or spin–orbit coupling", "program": "dft", "known_error": "In our tests on nine magnetic oxides of copper, HSE06's gap was always wider than the measured one, by 1.4 eV on average."}, "notes": ["Whether the gap is direct is judged in the zone of the magnetic cell, which is twice as large as the crystal's primitive cell and folds its bands.", "The remaining notes are on the crystal's structure and ground state.", "r²SCAN binds monovalent Cu in oxides too weakly against divalent Cu and the metal, by about 0.1 eV for each Cu atom in our test against measurement. So it makes Cu₂O unstable against CuO and Cu, though the real one is stable."], "caution": "The crystal's structure or ground state is in some doubt; see the notes after the results.", "structure": {"cell": {"a": 4.062, "c": 20.088}, "sites": [["Ba", "4e", 0, 0, 0.4105], ["Cu", "2a", 0, 0, 0], ["Cu", "4d", 0, 0.5, 0.25], ["O", "4c", 0, 0.5, 0], ["Se", "4e", 0, 0, 0.1782]], "relaxed_in": "r²SCAN", "starting_structure": "a calculated one from the Alexandria database"}, "values": {"band_gap_eV": 0.05, "gap_type": "indirect", "least_direct_gap_eV": 0.72, "sizes_of_the_largest_moments_within_atomic_spheres_μB": {"Cu": 0.66}}, "ground_state": {"method": "r²SCAN", "program": "dft", "energy_above_hull_meV_per_atom": 20, "band_gap_eV": 0.0, "magnetic_order": "antiferromagnetic"}, "notes_on_the_results": {"notes": ["The remaining notes are on the crystal's structure and ground state.", "Only some starts reach its moments, and DFT often gives such a metal moments that the real one lacks, so this one's may not be real."]}, "run_times": {"this_property": ["HSE06 single point with band energies, 4 runs (18 atoms, 60 k-points, spin-polarised): from 2.1 min (bands at 3 k-points) to 3.7 min (bands at 21 k-points) on 16 vCPUs (AMD EPYC), summing to 11 min.", "PBEsol+U single point (18 atoms, 15 k-points, spin-polarised): 24 s on 4 vCPUs (AMD EPYC).", "HSE06 single point (18 atoms, 60 k-points, spin-polarised): 91 s on 16 vCPUs (AMD EPYC).", "Together these used 3.3 vCPU-hours."]}}